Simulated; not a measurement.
{"formula": "Na2NiRhF8", "space_group": "Cmmm", "property": "magnetic ground state among collinear orders", "method": {"name": "r²SCAN+U (U = 2.4 eV on Ni)", "program": "dft", "known_error": "On oxides and halides with a U in our tests, it told rightly whether a magnet has a net moment or is an antiferromagnet in 158 of 184, missed measured ordered moments by 0.3 μB on average, and gave an order to 10 of 11 that really have none. Its competing phases and elements may have used any of our builds. Put on one zero, their energies agreed within 0.13 meV per atom in nine of ten, but about one magnetic run in fifty ended in another state."}, "notes": ["The moments are spins alone, and a site's is that within a sphere whose radius is about 0.4 of its atom's shortest bond. That holds only a third to three quarters of a 4d or 5d ion's spin.", "A label such as F2 counts that element's sites, in the structure's order."], "caution": "Some of these results are doubtful; see the notes after them.", "values": {"magnetic_order": "antiferromagnetic", "kind_of_order_is_decided_in_this_method": false, "net_moment_μB_per_formula_unit": 0.0, "site_moments_μB": {"Ni": [1.72, -1.72], "Rh": [0.57, -0.57], "F2": [0.08, -0.08], "F3": [0.04, -0.04]}, "list_of_orders": [{"order": "the ground state's order (spins opposed in none of the Ni–Rh pairs at 3.19 Å, all of the Ni–Ni pairs at 4.96 Å and none at 7.18 Å)", "energy_meV_per_magnetic_atom": -0.8}, {"order": "spins opposed in none of the Ni–Rh pairs at 3.19 Å, half of the Ni–Ni pairs at 4.96 Å and none at 7.18 Å", "energy_meV_per_magnetic_atom": -0.4}, {"order": "spins opposed in none of the Ni–Rh pairs at 3.19 Å, half of the Ni–Ni pairs at 4.96 Å and all at 7.18 Å", "energy_meV_per_magnetic_atom": -0.4}, {"order": "parallel spins", "energy_meV_per_magnetic_atom": 0}, {"order": "Ni opposed to Rh (spins opposed in all of the Ni–Rh pairs at 3.19 Å, none of the Ni–Ni pairs at 4.96 Å and none at 7.18 Å)", "energy_meV_per_magnetic_atom": 4.9}]}, "structure": {"cell": {"a": 6.859, "b": 7.176, "c": 6.385}, "sites": [["Na", "4k", 0, 0, 0.2383], ["Ni", "2b", 0.5, 0, 0], ["Rh", "2c", 0.5, 0, 0.5], ["F", "4g", 0.225, 0, 0], ["F", "4h", 0.2242, 0, 0.5], ["F", "8n", 0, 0.3231, 0.2704]], "relaxed_in": "r²SCAN+U (U = 2.4 eV on Ni)", "starting_structure": "a calculated one from the Alexandria database"}, "ground_state": {"method": "r²SCAN+U", "program": "dft", "energy_above_hull_meV_per_atom": 66}, "notes_on_the_results": {"notes": ["By their coarse meshes of k-points, the list's energies can be several meV off.", "The magnetic order is undecided, since the lowest states are too close to rank with confidence. One of them has a net moment of 3.0 μB per formula unit, and the values are for another. Spins are parallel out to 3.19 Å, and opposed in all of the Ni–Ni pairs at 4.96 Å and in all of the Rh–Rh pairs at 4.96 Å. The spins form alternating (010) layers, 3.6 Å apart.", "This is the lowest state found from 12 collinear starts. The list's distances and energies, per Ni or Rh atom, are from rougher runs with fewer k-points, on the structure relaxed from parallel spins. With the full k-points, and relaxed only where that promised a gain, this state lies 0.8 meV per Ni or Rh atom below parallel spins. Relaxing this order promised next to no gain, so its structure is the one to which the parallel start relaxed. In the rougher runs, an opposed order at −0.4 meV per Ni or Rh atom has a gap in r²SCAN+U that is 0.09 eV wider than parallel spins'. The list leaves out further states, from +2.3 up.", "The electrons with a U may settle in several states, and this is the lowest that a search found in this cell.", "The crystal has moments on Rh, which has no U, and in our tests on such compounds so narrow a gap in r²SCAN+U was typically a seventh of HSE06's.", "The ground state leaves out spin–orbit coupling, which is strong on Rh, and can change or remove the moments, and with them the order and any gap."]}}